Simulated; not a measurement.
{"formula": "Rh2Ir3S8", "space_group": "C2/m", "property": "Mössbauer parameters", "of": {"nucleus": "193Ir"}, "method": {"name": "r²SCAN", "program": "dft", "known_error": "These runs use's own PAW data, which differ from the ground state's."}, "notes": ["Spin–orbit coupling is left out, which can move the gradients at and beside Ir. In our tests it moved some heavy elements' by next to nothing, and Bi's in Bi₂Se₃ by over half."], "structure": {"cell": {"a": 10.433, "b": 6.999, "c": 6.076, "beta": 94.63}, "sites": [["Rh", "4i", 0.2815, 0, 0.951], ["Ir", "2a", 0, 0, 0], ["Ir", "4h", 0, 0.2531, 0.5], ["S", "4i", 0.1175, 0, 0.348], ["S", "4i", 0.3747, 0, 0.6242], ["S", "8j", 0.1254, 0.237, 0.8446]], "relaxed_in": "r²SCAN", "starting_structure": "a calculated one from the Alexandria database"}, "values": {"sites": {"Ir1": {"isomer_shift_mm_per_s": -0.47, "quadrupole_splitting_mm_per_s": -2.32, "Vzz_1e21_V_per_m2": -15.0, "asymmetry": 0.19, "Vzz_axis": "at 25° to its shortest bond (to S)"}, "Ir2": {"isomer_shift_mm_per_s": -0.36, "quadrupole_splitting_mm_per_s": -2.66, "Vzz_1e21_V_per_m2": -15.8, "asymmetry": 0.78, "Vzz_axis": "along b"}}, "mean_isomer_shift_mm_per_s": -0.4}, "ground_state": {"method": "r²SCAN", "program": "dft", "energy_above_hull_meV_per_atom": 93, "magnetic_order": "none"}, "notes_on_the_results": {"notes": ["The parameters are for atoms at rest. Velocities are for the γ ray of 73 keV. The splitting has the sign of eQVzz, for the ground level's tabulated quadrupole moment Q of +751 mb (Stone, IAEA, INDC(NDS)-0833, 2021). A site's number counts its element's sites in the structure's order.", "By Löwdin's projections in the DFT code, Ir1's d orbitals hold 7.85 electrons, and dxy + dx²−y² − (dxz + dyz)/2 − dz² is −0.09, with z along the axis of Vzz; Ir2's d orbitals hold 7.78 electrons, and dxy + dx²−y² − (dxz + dyz)/2 − dz² is −0.08, with z along the axis of Vzz. These counts move charge from anions to cations, so they compare only between sites with like neighbours, and to about 0.03 electron. A positive imbalance makes Vzz more positive, but uneven p orbitals, which aren't counted, often outweigh it.", "The isomer shift is against Ir metal, from the density at the nucleus by a straight line that is fitted to the measured shifts of 7 sites. So few sites make the known error itself unsure, and five of them are complex ions, which we calculated in salts of our own choice."]}, "run_times": {"this_property": ["r²SCAN single point with electric field gradients (13 atoms, 864 k-points): 2.8 min on 4 vCPUs (Intel Xeon).", "r²SCAN single point with electric field gradients on a coarser k-mesh as a check (13 atoms, 392 k-points): 70 s on 4 vCPUs (Intel Xeon).", "r²SCAN single point (13 atoms, 392 k-points): 17 s on 16 vCPUs (AMD EPYC).", "Together these used 20 vCPU-minutes."]}}